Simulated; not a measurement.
{"formula": "Ni9PdAl2", "space_group": "P4/mmm", "property": "relaxed structure and formation energy", "method": {"name": "r²SCAN", "program": "dft", "known_error": "On magnetic metals in our tests, it missed measured formation enthalpies by 0.08 eV per atom and volumes by 2% on average. Its competing phases and elements may have used any of our builds. Put on one zero, their energies agreed within 0.13 meV per atom in nine of ten, but about one magnetic run in fifty ended in another state."}, "notes": ["A learned potential took the relaxation's first steps, and DFT finished it. No distortion of lower symmetry was looked for, except any that an order of spins or orbitals brings, so the crystal may be unstable against one.", "The hull is built from a list of measured and predicted phases of these elements, in the same method. Most of those were relaxed by a learned potential and then loosely by DFT, which in a few left the potential's cell as it was.", "In our tests the cohesive energies of 22 transition metals missed by 0.4 eV per atom on average, and a compound carries its elements' errors in proportion.", "The states at the Fermi level are averaged over about 0.1 eV.", "A label such as Ni1 counts that element's sites, in the structure's order.", "The formation energy is relative to ferromagnetic fcc Ni, fcc Pd (ferromagnetic in r²SCAN, unlike the real metal; the moments lower that metal by about 10 meV per Pd atom) and fcc Al.", "Our list of phases has no other structure of this formula, so none was compared.", "The relaxed crystal is itself among the listed phases, one from the Materials Project.", "r²SCAN can give a metal moments that are too large, or that the real one lacks, and can choose the wrong order."], "values": {"formation_energy_eV_per_atom": -0.251, "energy_above_hull_meV_per_atom": 64, "cohesive_energy_eV_per_atom": 4.68, "band_gap_eV": 0.0, "states_at_fermi_level_per_eV_per_atom": 0.74, "unenhanced_sommerfeld_coefficient_mJ_per_K2_per_mol_of_atoms": 1.74, "density_g_per_cm3": 8.49, "volume_Å3_per_atom": 11.23, "magnetic_order": "ferromagnetic", "kind_of_order_is_decided_in_this_method": true, "net_moment_μB_per_formula_unit": 4.26, "dimensions_of_bonding": 3, "is_polar": false, "nearest_neighbours_Å": {"Ni–Al": 2.49, "Ni–Ni": 2.49, "Ni–Pd": 2.52}, "neighbours": {"Ni1": "4 Pd at 2.52 Å and 8 Ni at 2.56 Å [cuboctahedron]", "Ni2": "4 Al at 2.49 Å and 8 Ni (4 at 2.49 and 4 at 2.52 Å) [cuboctahedron]", "Ni3": "8 Ni at 2.49 Å and 4 Al at 2.52 Å [cuboctahedron]", "Ni4": "8 Ni (2 at 2.49, 4 at 2.52 and 2 at 2.56 Å), 2 Al at 2.49 Å and 2 Pd at 2.56 Å [cuboctahedron]", "Pd": "12 Ni (4 at 2.52 and 8 at 2.56 Å) [cuboctahedron]", "Al": "12 Ni (8 at 2.49 and 4 at 2.52 Å) [cuboctahedron]"}, "shortest_distances_of_other_pairs_Å": {"Al–Al": 3.48, "Pd–Pd": 3.56, "Pd–Al": 3.58}, "lowest_mixture_of_other_formulas": [{"formula": "Ni3Al", "space_group": "Pm-3m", "share_of_atoms": 0.5, "formation_energy_eV_per_atom": -0.424, "structure_is_from": "the Materials Project"}, {"formula": "Ni", "share_of_atoms": 0.375}, {"formula": "Pd2Al", "space_group": "Pnma", "share_of_atoms": 0.125, "formation_energy_eV_per_atom": -0.828, "structure_is_from": "the Materials Project"}], "energy_above_that_mixture_meV_per_atom": 64}, "structure": {"cell": {"a": 3.559, "c": 10.64}, "sites": [["Ni", "1a", 0, 0, 0], ["Ni", "2e", 0, 0.5, 0.5], ["Ni", "2g", 0, 0, 0.3357], ["Ni", "4i", 0, 0.5, 0.1727], ["Pd", "1c", 0.5, 0.5, 0], ["Al", "2h", 0.5, 0.5, 0.3363]], "relaxed_in": "r²SCAN", "before_relaxation": {"source": "a calculated one from the Materials Project", "space_group": "P4/mmm", "cell": {"a": 3.602, "c": 10.769}, "sites": [["Ni", "1a", 0, 0, 0], ["Ni", "2e", 0, 0.5, 0.5], ["Ni", "2g", 0, 0, 0.3357], ["Ni", "4i", 0, 0.5, 0.1732], ["Pd", "1c", 0.5, 0.5, 0], ["Al", "2h", 0.5, 0.5, 0.3367]]}}, "run_times": {"relaxation_and_ground_state": ["The learned potential PET-OMat, first guess at the structure, which DFT may not use (12 atoms): 36 s on 4 vCPUs (AMD EPYC).", "r²SCAN single point, 10 runs (12 atoms): from 10 s (324 k-points, light settings) to 25 s (324 k-points, spin-polarised, light settings) on 4 vCPUs (AMD EPYC), summing to 3.3 min.", "r²SCAN single point, 3 runs (12 atoms, spin-polarised): from 10 s (324 k-points, light settings) to 15 s (726 k-points) on 16 vCPUs (AMD EPYC), summing to 35 s.", "r²SCAN relaxation, 2 runs (12 atoms, 288 k-points): 11 s (7 steps) and 16 s (spin-polarised, 5 steps) on 16 vCPUs (AMD EPYC).", "r²SCAN single point with band energies (12 atoms, 726 k-points, bands at 164 k-points, spin-polarised): 24 s on 16 vCPUs (AMD EPYC).", "Together these used 38 vCPU-minutes."]}}